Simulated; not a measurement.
{"formula": "Pt2GaCrO8", "space_group": "Cmmm", "property": "lattice thermal conductivity", "of": {"temperature_K": 600}, "method": {"name": "the phonons' Boltzmann equation with three-phonon, four-phonon and isotope scattering but none by electrons or spins, and wave-like tunnelling between branches, on forces from r²SCAN", "program": "The DFT code, phono3py 4.13 and FourPhonon 1.3, with our own scripts for the force constants", "known_error": "In our test on six metals, against the lattice's part in published calculations that have the electrons' scattering, three came within 15% and three were about 2 to 4 times too high, and four carbides and nitrides that we checked for their high values were 4 to 9 times too high."}, "notes": ["The conductivity is a mean over directions, for the perfect lattice as it is at 0 K, whether or not that survives to this temperature.", "The force constants were fitted to the forces in 118 randomly displaced supercells, without the long-range forces of Born charges, which need a gap.", "The forces are those of the ferromagnetic state that was calculated, at 0 K. Heat that the spins carry is left out, and so is their scattering of phonons. That scattering would lower the lattice's part, above all where the spins are disordered.", "In r²SCAN the crystal has no gap, or one of under 0.1 eV. Heat that electrons carry, which is most of a good metal's, is left out, and so is their scattering of phonons. In our test, InAs, InSb and black phosphorus, whose calculated gaps are under 0.1 eV, came within 13% of their measured conductivities. Cu, TiC and θ-TaN came within 15% of the lattice's part in published calculations that have that scattering, but W was 4 times as high. Al was about 2 to 3.5 times as high as published even without it. TiN, HfN, TaC and NbC, which were checked for their high values, were 4 to 9 times as high as published lattice parts.", "The strongest bonds set the cubic forces' share, which says little of a loosely held atom.", "The carriers' medians are weighted by the heat that each mode carries, and that of the free path needn't be the product of the other two. These medians follow whichever modes still carry the heat, so more scattering can raise them.", "The carriers' speed along a direction is only its part that way, and the figures that name no direction are of the mean.", "Branches are counted from the lowest at each wavevector.", "The phonons' mesh has 686 wavevectors, and a listed mode's share of the heat is that of all its equivalent wavevectors together. The modes nearest Γ also stand for the longer waves that the mesh misses, so their shares, and those of the lowest frequencies, depend on the mesh.", "Tunnelling between branches is in the conductivity, and is left out of the shares of the heat and of the medians.", "The crystal is taken as perfectly ordered, and any mixing of its elements on one kind of site, as in a solid solution, would usually lower the conductivity, and greatly if their masses differ widely.", "An element's sites are numbered in the order in which the structure lists them.", "The heat capacity and the diffusivity too are the vibrations' alone.", "The supercells' electrons are smeared by 0.2 eV, which weakens any anomaly that comes from the Fermi surface.", "Wavevectors q are in the reciprocal axes of the conventional cell.", "The values leave out spin–orbit coupling.", "The remaining notes are on the crystal's structure and ground state.", "Without a U, r²SCAN can turn an insulating oxide or halide with moments into a metal.", "r²SCAN can give a metal moments that are too large, or that the real one lacks, and can choose the wrong order."], "caution": "Some of these results are doubtful; see the notes after them.", "values": {"conductivity_W_per_m_K": 14, "conductivity_by_axis_W_per_m_K": {"a": 12, "b": 9.0, "c": 22}, "isotopically_pure_conductivity_W_per_m_K": 14, "conductivity_in_100_nm_grains_W_per_m_K": 9.6, "conductivity_by_axis_within_one_100_nm_grain_W_per_m_K": {"a": 7.8, "b": 6.1, "c": 15}, "frequency_below_which_heat_is_carried_in_100_nm_grains_cm-1": {"50%": 116, "90%": 236}, "percent_of_heat_by_the_lowest_three_branches_in_100_nm_grains": 65, "lattice_thermal_diffusivity_mm2_per_s": 3.9, "isochoric_heat_capacity_MJ_per_m3_K": 3.67, "heat_carriers": {"median_free_path_nm": 32, "median_speed_km_per_s": 3.7, "median_lifetime_ps": 8.1, "percent_of_heat_capacity_that_carries_half_the_heat": 1.5}, "heat_carriers_along_the_best_direction": {"median_speed_km_per_s": 3.2, "median_lifetime_ps": 7.7, "percent_of_heat_capacity_that_carries_half_the_heat": 1.0}, "heat_carriers_along_the_worst_direction": {"median_speed_km_per_s": 2.5, "median_lifetime_ps": 8.0, "percent_of_heat_capacity_that_carries_half_the_heat": 0.59}, "frequency_below_which_heat_is_carried_cm-1": {"50%": 96, "90%": 212}, "percent_of_heat_by_frequency_cm-1": {"0 to 50": 15, "50 to 100": 38, "100 to 150": 26, "150 to 200": 10, "200 to 250": 6, "250 to 300": 2, "over 300": 4}, "percent_of_heat_by_branch": {"1": 29, "2": 24, "3": 22, "4": 6, "5": 5, "6": 1, "7 to 36": 13}, "modes_that_carry_the_most_heat": [{"branch": 3, "at": "q = (0, 0, 1/7)", "equivalent_wavevectors": 2, "frequency_cm-1": 60, "speed_km_per_s": 7.6, "lifetime_ps": 38, "percent_of_heat": 3.0}, {"branch": 2, "at": "q = (0, 0, 1/7)", "equivalent_wavevectors": 2, "frequency_cm-1": 33, "speed_km_per_s": 4.2, "lifetime_ps": 100, "percent_of_heat": 2.5}, {"branch": 2, "at": "q = (0, 1/7, 0)", "equivalent_wavevectors": 2, "frequency_cm-1": 31, "speed_km_per_s": 4.0, "lifetime_ps": 110, "percent_of_heat": 2.2}, {"branch": 2, "at": "q = (1/7, 0, 1/7)", "equivalent_wavevectors": 4, "frequency_cm-1": 51, "speed_km_per_s": 4.5, "lifetime_ps": 48, "percent_of_heat": 2.2}, {"branch": 1, "at": "q = (1/7, 0, 1/7)", "equivalent_wavevectors": 4, "frequency_cm-1": 36, "speed_km_per_s": 4.0, "lifetime_ps": 60, "percent_of_heat": 2.2}, {"branch": 3, "at": "q = (1/7, 1/7, 1/7)", "equivalent_wavevectors": 8, "frequency_cm-1": 85, "speed_km_per_s": 6.5, "lifetime_ps": 12, "percent_of_heat": 2.0}, {"branch": 3, "at": "q = (0, 1/7, 1/7)", "equivalent_wavevectors": 4, "frequency_cm-1": 79, "speed_km_per_s": 7.0, "lifetime_ps": 14, "percent_of_heat": 1.6}, {"branch": 3, "at": "q = (1/7, 1/7, 0)", "equivalent_wavevectors": 4, "frequency_cm-1": 62, "speed_km_per_s": 6.6, "lifetime_ps": 16, "percent_of_heat": 1.5}], "heat_capacity_weighted_anharmonic_linewidth_percent_of_frequency": 1.9, "cubic_forces_at_classical_thermal_displacements_percent_of_harmonic": 16, "four_phonon_percent_of_heat_carrying_phonons_scattering": 9, "tunnelling_percent_of_conductivity": 3}, "structure": {"cell": {"a": 6.321, "b": 6.376, "c": 6.112}, "sites": [["Pt", "4k", 0, 0, 0.2512], ["Ga", "2b", 0.5, 0, 0], ["Cr", "2c", 0.5, 0, 0.5], ["O", "4i", 0, 0.1949, 0], ["O", "4j", 0, 0.2005, 0.5], ["O", "8o", 0.311, 0, 0.2567]], "relaxed_in": "r²SCAN", "starting_structure": "a calculated one, made by putting other elements into a structure from the Materials Project or the Crystallography Open Database and relaxing it with the learned potential PET-OMat"}, "ground_state": {"method": "r²SCAN", "program": "dft", "energy_above_hull_meV_per_atom": 25, "magnetic_order": "ferromagnetic"}, "notes_on_the_results": {"notes": ["Its phonons live so long that scattering by electrons, which is left out, may well dominate. So the conductivity may be several times too high, and fall too fast with temperature.", "The conductivity would be 11% higher without four-phonon scattering, and unchanged in the relaxation-time approximation.", "Our own correction for the longest sound waves, which phono3py's mesh samples poorly, gives 11% of the conductivity.", "The grains' walls are taken to scatter every phonon. The conductivity in grains includes 0.40 W/(m K) of tunnelling, which was calculated again with the walls' scattering added to the modes' widths. The values by axis within one grain include tunnelling.", "By the fitted force constants, the lowest optical mode at Γ is 131 cm⁻¹, with 100% of its kinetic energy on O (40% on O3 and 34% on O1); and the lowest mode of the waves that double the cell, at the zone-boundary point q = (1, 0, 0), is 82 cm⁻¹, moving the atoms mostly along a, with 63% of its kinetic energy on Pt, 18% on Ga and 14% on O. A mode can be low because its atoms are heavy, so these shares needn't show which atom is held most loosely.", "A separate calculation of its harmonic spectrum, by frozen waves, found no imaginary mode at its own wavevectors."]}, "run_times": {"this_property": ["Drawing of randomly displaced supercells: 2 s on 4 vCPUs (AMD EPYC).", "r²SCAN single point, 122 runs (spin-polarised): from 26 s (36 atoms, 48 k-points) to 2.1 min (60 atoms, 80 k-points) on 16 vCPUs, summing to 1.9 h.", "phono3py and FourPhonon, phonon Boltzmann transport with three-phonon scattering and randomly sampled four-phonon processes, after a fit of force constants to given forces (12 atoms, 686 three-phonon q-points): 4.3 min on 16 vCPUs (AMD EPYC).", "Together these used 32 vCPU-hours."]}}